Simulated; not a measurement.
{"material": "amorphous Ge₁₅Sb₁₀Te₇₅", "family": "selector and phase-change alloys", "design": {"base": "Te", "second": "Sb", "second_percent": 10, "third": "Ge", "third_percent": 15, "fourth": null, "fourth_percent": 0}, "nominal_atomic_percent": {"Ge": 15.0, "Sb": 10.0, "Te": 75.0}, "method": "One cell of this glass, which learned potentials quenched from the melt and DFT then relaxed. One cell's values scatter about the glass's. The melts were cooled under a load, which was chosen to bring six trial glasses near their measured densities. So fast a quench leaves more disorder than a real glass has, and the composition may really crystallise or unmix. VASP then calculated the cells in r²SCAN+rVV10 at one k-point, without spin. A cell counts as relaxed if no force is over 0.15 eV/Å. A learned potential proposes how the ions follow a strain or a field, and directions in which it slides are pinned. That can leave one cell's modulus a fifth too high. The moduli are Voigt's averages, an upper bound. Neighbours are counted within 0.4 Å of the sum of their covalent radii but not across four-membered rings, and their means are over the atoms. The mean bond length averages each kind of bond's median. The formation energy is from the elements' crystals and molecules, whose runs had their own cutoff and k-meshes, with no correction. The electrons' responses are plain r²SCAN's. The spectrum is of independent electrons on a finer mesh, with the empty bands raised by HSE06's shift. Tauc's line is fitted where α is 100,000 to 400,000 per cm. The index is at 1550 nm, from that spectrum alone. The index leaves out the defects' absorption, below the Tauc gap or under 0.25 eV in r²SCAN. A nearly gapless cell's index can be a fifth from the others'.", "check_against_measurements": {"summary": "Against measurements on chalcogenide films and glasses, this method's mean error, and its root-mean-square error in a change, were: density 3% low and 4% (32 cases, and 1 with no value); Young's modulus 14% low and 20% (32 cases); index 7% high and 11% (18 cases); dielectric constant κ 4% high and 24% (8 cases, and 2 with no value); Tauc gap 22% low and 29% (27 cases). Over amorphous materials of all sorts, they were 1% high and 2% for 50 bond lengths, and 1% high and 13% for 53 coordination numbers. Between like materials the Tauc gap did no better than predicting no change. There were too few cases to judge dielectric constant κ. No formation energy or thermal conductivity was compared.", "properties": {"density": {"bar": "met", "least_change_taken_as_resolved": "10%"}, "Young's modulus": {"bar": "missed, with an error in a change of 20%, against a bar of 13% and 44% for predicting no change", "least_change_taken_as_resolved": "22%"}, "refractive index": {"bar": "missed, with an error in a change of 11%, against a bar of 3.5% and 22% for predicting no change", "least_change_taken_as_resolved": "13%"}, "mean bond length": {"bar": "missed, with an error in a change of 2.7% among films, against a bar of 2% and 22% for predicting no change", "least_change_taken_as_resolved": "4%"}, "mean coordination number": {"bar": "missed, with an error in a change of 13% (15% among films), against a bar of 10% and 69% for predicting no change", "least_change_taken_as_resolved": "17%"}}, "failed": {"Tauc gap, between like materials": "an error in a change of 29%, against a bar of 9% and 24% for predicting no change"}}, "atoms_in_the_cell": {"Ge": 15, "Sb": 10, "Te": 75}, "density_g_per_cm3": 5.701, "youngs_modulus_gpa": 24.01, "mean_coordination": 2.62, "mean_bond_length_angstrom": 2.78, "formation_energy_ev_per_atom": 0.053, "refractive_index": 4.992, "tauc_gap_ev": 0.481, "bulk_modulus_gpa": 18.35, "shear_modulus_gpa": 9.365, "hse06_gap_between_levels_at_gamma_ev": 0.315, "failures": ["It gave no response to a field. Its gap in r²SCAN is under 0.25 eV, which is too narrow for a finite field."], "structure_from_the_learned_potential": {"cubic_cell_side_angstrom": 14.958, "positions_angstrom": {"Ge": [[11.848, 1.879, 5.834], [13.324, 9.336, 11.333], [10.467, 1.603, 9.339], [2.117, 12.398, 7.019], [9.918, 5.006, 3.698], [10.126, 10.973, 12.23], [4.693, 14.441, 9.267], [12.686, 9.672, 0.398], [10.34, 1.332, 2.513], [2.74, 3.629, 4.744], [0.317, 10.6, 3.986], [1.169, 8.837, 0.794], [9.302, 6.411, 7.777], [6.493, 2.292, 9.879], [13.856, 9.98, 7.456]], "Sb": [[4.492, 4.062, 1.118], [7.562, 13.359, 0.623], [7.311, 9.211, 10.14], [3.27, 13.074, 1.378], [7.448, 14.452, 5.149], [11.704, 9.506, 4.424], [6.434, 12.742, 12.502], [8.374, 12.931, 8.909], [14.004, 2.762, 9.267], [14.571, 1.912, 2.654]], "Te": [[9.818, 1.032, 14.814], [6.638, 6.654, 13.061], [7.654, 4.436, 7.02], [9.061, 10.205, 3.604], [8.242, 6.369, 2.185], [14.208, 0.768, 7.151], [12.39, 0.674, 10.906], [5.872, 4.721, 9.146], [0.9, 8.878, 11.819], [0.864, 11.008, 8.842], [13.118, 11.335, 2.645], [4.708, 13.817, 4.638], [5.279, 11.95, 9.917], [9.847, 10.529, 9.27], [4.809, 6.905, 1.207], [11.711, 4.332, 1.94], [11.36, 3.715, 8.128], [11.969, 11.484, 6.458], [0.459, 13.634, 0.969], [4.438, 11.468, 6.196], [2.999, 5.415, 11.159], [2.834, 7.466, 14.27], [9.555, 5.158, 14.91], [2.73, 3.944, 7.363], [11.793, 7.969, 13.033], [6.05, 11.253, 1.574], [4.948, 0.872, 11.478], [2.509, 9.963, 2.731], [0.92, 14.826, 13.378], [12.316, 14.671, 14.63], [6.071, 0.644, 1.779], [10.109, 14.787, 7.492], [0.096, 4.792, 7.333], [9.709, 9.117, 1.11], [12.7, 8.223, 9.01], [8.565, 6.8, 10.972], [3.797, 0.642, 0.111], [0.712, 6.665, 9.878], [0.114, 10.649, 14.187], [10.984, 6.385, 5.633], [2.381, 14.756, 8.115], [7.978, 11.924, 6.152], [1.487, 4.262, 1.317], [9.203, 13.517, 11.841], [13.369, 3.813, 4.446], [8.75, 2.329, 11.159], [3.391, 8.562, 7.759], [1.563, 5.695, 3.644], [1.453, 1.646, 10.667], [6.198, 0.906, 7.683], [7.303, 10.078, 12.94], [14.068, 7.482, 1.711], [1.497, 3.558, 12.664], [5.194, 3.767, 3.901], [13.477, 13.742, 9.145], [12.473, 0.087, 3.589], [13.373, 5.171, 11.157], [9.093, 2.66, 4.548], [5.465, 4.222, 12.706], [6.41, 8.138, 4.734], [7.943, 8.659, 7.012], [13.868, 6.262, 13.919], [14.892, 8.531, 5.546], [0.618, 12.978, 4.98], [10.548, 11.67, 0.02], [13.474, 2.3, 14.403], [4.48, 6.643, 6.062], [4.433, 8.123, 10.3], [2.328, 12.906, 11.921], [3.766, 11.578, 13.959], [12.852, 11.85, 11.679], [9.248, 13.772, 2.957], [7.565, 2.933, 0.654], [1.858, 1.237, 4.175], [11.534, 3.382, 12.654]]}}, "structure_relaxed_by_dft": {"cubic_cell_side_angstrom": 15.124, "positions_angstrom": {"Ge": [[11.985, 1.865, 5.977], [13.471, 9.386, 11.356], [10.489, 1.542, 9.33], [2.036, 12.635, 7.053], [10.141, 5.106, 3.775], [10.173, 11.007, 12.281], [4.639, 14.581, 9.376], [12.925, 9.786, 0.282], [10.437, 1.07, 2.626], [2.559, 3.699, 4.798], [0.258, 10.763, 4.002], [1.317, 9.087, 0.763], [9.427, 6.566, 7.988], [6.507, 2.324, 9.872], [13.964, 10.026, 7.451]], "Sb": [[4.792, 4.311, 1.414], [7.879, 13.373, 0.589], [7.146, 9.294, 10.189], [3.334, 13.58, 1.469], [7.541, 14.607, 5.337], [11.757, 9.554, 4.385], [6.628, 12.951, 12.52], [8.431, 13.019, 8.949], [14.065, 2.741, 9.45], [14.606, 2.129, 2.823]], "Te": [[10.003, 1.07, 0.016], [6.942, 6.574, 13.354], [7.952, 4.453, 7.183], [9.127, 10.314, 3.581], [8.387, 6.439, 2.286], [14.339, 0.76, 7.26], [12.465, 0.679, 10.938], [5.775, 4.669, 8.877], [0.894, 9.073, 11.91], [0.715, 11.212, 8.856], [13.216, 11.415, 2.588], [4.766, 14.031, 4.781], [5.323, 12.108, 10.009], [9.799, 10.602, 9.397], [4.982, 7.195, 1.269], [11.971, 4.697, 1.978], [11.45, 3.661, 8.15], [12.041, 11.484, 6.431], [0.526, 13.702, 0.947], [4.35, 11.663, 6.255], [3.354, 5.281, 11.458], [3.04, 7.709, 14.494], [9.831, 5.282, 0.106], [2.498, 4.161, 7.402], [11.999, 7.934, 13.088], [6.235, 11.382, 1.624], [4.936, 0.945, 11.515], [2.505, 10.251, 2.761], [1.007, 14.962, 13.575], [12.567, 14.752, 14.669], [6.156, 0.688, 1.576], [10.238, 14.803, 7.496], [15.071, 5.261, 7.674], [9.776, 9.129, 1.1], [12.834, 8.274, 9.045], [8.572, 6.951, 11.094], [3.746, 0.842, 15.103], [0.776, 6.501, 10.171], [0.246, 10.834, 14.187], [11.099, 6.482, 5.792], [2.312, 14.952, 8.247], [7.966, 11.971, 6.229], [1.925, 4.116, 1.242], [9.446, 13.604, 11.938], [13.584, 3.832, 4.878], [8.791, 2.39, 11.138], [3.306, 8.693, 7.843], [1.39, 5.637, 3.462], [1.362, 1.717, 10.823], [6.149, 0.839, 7.724], [7.292, 10.231, 12.973], [14.343, 7.692, 1.568], [1.611, 3.542, 12.871], [5.111, 3.932, 4.253], [13.643, 13.831, 9.312], [12.729, 0.1, 3.551], [13.423, 5.026, 11.389], [9.27, 2.691, 4.422], [5.598, 4.187, 12.964], [6.484, 8.116, 4.805], [7.976, 8.695, 7.087], [14.076, 6.304, 14.023], [0.002, 8.649, 5.548], [0.436, 13.147, 5.057], [10.468, 11.69, 0.028], [13.618, 2.178, 14.465], [4.39, 6.794, 6.118], [4.323, 8.161, 10.363], [2.522, 13.041, 12.238], [4.191, 11.935, 14.426], [12.922, 11.898, 11.729], [9.338, 13.804, 3.078], [7.762, 2.838, 0.589], [1.799, 1.247, 4.195], [11.556, 3.319, 12.853]]}}, "run_times": ["melt and quench on a learned NEP in LAMMPS, and an anneal on PET-MAD-S 1.6, 6 runs (100 atoms): 997 to 1,146 s each on 4 vCPUs (AMD EPYC).", "r²SCAN+rVV10 relaxation in VASP, 6 runs (100 atoms): 805 to 3,038 s each on 16 vCPUs (AMD EPYC).", "a step, with no result, 4 runs: 75 to 145 s each on 16 vCPUs (AMD EPYC, Intel Xeon).", "r²SCAN+rVV10 elastic constants in VASP, 6 runs (100 atoms): 1,073 to 1,775 s each on 16 vCPUs (AMD EPYC, Intel Xeon).", "HSE06 levels in VASP, 4 runs (100 atoms): 260 to 414 s each on 16 vCPUs (AMD EPYC).", "r²SCAN optical spectrum in VASP, 4 runs (100 atoms): 587 to 1,019 s each on 16 vCPUs (AMD EPYC, Intel Xeon)."]}